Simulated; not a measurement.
{"formula": "Sr2Sc2Bi2S", "space_group": "I4/mmm", "property": "orbital make-up of the electronic states", "method": {"name": "r²SCAN+rVV10, with Löwdin's projections of the states", "program": "our DFT code", "known_error": "In our tests on 61 crystals, our DFT code and VASP agreed within 0.05 eV on a centre and 1 point on a share nine times in ten, but another choice of orbitals often changes a share by 10 to 60% of itself, and typically moves a centre by 0.1 eV, or by 0.3 for an early metal's d and 0.7 for a metal's p."}, "notes": ["Our DFT code projects the states on free atoms' orbitals, made orthogonal by Löwdin's method, and our own script averages over energy, so counts and shares are approximate.", "A shell's centre is the mean energy of the middle 80% of its filled states, over all its element's atoms, and its marks are the means around their 10% and 90% points. Its count includes its share of the bonds, so a formally empty shell has one too.", "Energies are from the Fermi level, and states are counted down to −17 eV. A shell may have gaps between its marks, so its centre is a mean and needn't be a level. Weight in a distant band can pull a mark far out, and the centre too.", "Densities of states are of both spins, and are converged to about 5%, except beside narrow peaks and in dips. Those at the Fermi level are averaged over about 0.1 eV, so beside a steep edge they take in its tail.", "The rest of the states lies in shells that aren't named, such as most elements' outer s, or in no orbital, as between the atoms. Most metals' empty p shells aren't projected on, so their neighbours' counts and shares take in part of that weight.", "The empty d shell of Sr is projected on for the shares, and not for the counts.", "The d shells of Sr and Sc are wide enough to take in part of the neighbours' states, so their weight in the filled states and at the Fermi level can be too high.", "These states are calculated without spin–orbit coupling, which would split Bi 6p."], "caution": "The crystal's structure or ground state is in some doubt; see the notes after the results.", "structure": {"cell": {"a": 4.893, "c": 17.079}, "sites": [["Sr", "4e", 0, 0, 0.1718], ["Sc", "4c", 0, 0.5, 0], ["Bi", "4e", 0, 0, 0.3745], ["S", "2a", 0, 0, 0]], "relaxed_in": "r²SCAN+rVV10", "starting_structure": "a calculated one from the Alexandria database"}, "values": {"filled_shells": {"Sc 3d": {"electrons_per_atom": 2.0, "centre_eV": -2.55, "lower_mark_eV": -8.0, "upper_mark_eV": -0.1}, "Bi 6s": {"electrons_per_atom": 1.8, "centre_eV": -11.4, "lower_mark_eV": -11.6, "upper_mark_eV": -10.8}, "Bi 6p": {"electrons_per_atom": 4.5, "centre_eV": -2.86, "lower_mark_eV": -3.9, "upper_mark_eV": -2.0}, "S 3p": {"electrons_per_atom": 4.8, "centre_eV": -5.77, "lower_mark_eV": -6.6, "upper_mark_eV": -4.4}}, "states_at_the_fermi_level_per_eV_per_atom": 0.69, "mean_states_per_eV_per_atom_in_ranges_from_the_fermi_level": {"−1.5 to 0 eV": 0.2, "−0.3 to 0 eV": 0.61, "0 to 0.3 eV": 1.01, "0 to 1.5 eV": 0.95}, "shares_at_the_fermi_level_percent": {"Sc 3d": 58, "Sr 4d": 28, "Bi 6p": 4, "S 3p": 1, "Bi 6s": 1, "the rest": 9}, "states_at_the_fermi_level_per_eV_per_atom_of_its_element": {"Sr 4d": 0.67, "Sc 3d": 1.39, "Bi 6s": 0.013, "Bi 6p": 0.09, "S 3p": 0.059}}, "ground_state": {"method": "r²SCAN+rVV10", "program": "our DFT code", "energy_above_hull_meV_per_atom": 46, "magnetic_order": "ferromagnetic"}, "notes_on_the_results": {"notes": ["Within 1.5 eV of the Fermi level the density of states, per eV and atom and averaged over about 0.1 eV, is highest (1.28) at +0.35 eV. Within 1.5 eV of the Fermi level it is lowest (0.016) at −1.20 eV.", "The remaining notes are on the crystal's structure and ground state.", "DFT often gives a metal weak moments that the real one lacks, so this one's may not be real."]}, "run_times": {"this_property": ["Our DFT code, r²SCAN+rVV10 single point with density of states, 4 runs (7 atoms, 14×14×14 k-mesh for the density of states, spin-polarised): from 47 s (8×8×8 k-mesh) to 84 s (12×12×12 k-mesh) on 16 vCPUs (AMD EPYC), summing to 4.2 min.", "Of these, the runs added for the analysis of the shells (methods run: r²SCAN+rVV10) used 33 vCPU-minutes.", "Of these, the runs added for the analysis of the Fermi level (methods run: r²SCAN+rVV10) used 35 vCPU-minutes.", "A calculation may also rest on runs that weren't added for it."]}}